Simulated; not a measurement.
{"material": "amorphous SiO₂/largely crystalline HfO₂ with an oxide layer of Ho", "family": "dipole layers between amorphous silica and largely crystalline hafnia", "design": {"dopant": "Ho", "codopant": null, "share": 50}, "added_cations_1e14_per_cm2": {"Ho": 7.26}, "method": "Learned potentials made this structure. NEP89 quenched the two films, and PET-MAD relaxed them, and then, with every mass set to 25 u, melted the middle of the stack at 5000 K, held it at 3200 K for 4.5 ps, cooled it to 1400 K in 9 ps and then to 100 K, and relaxed it. r²SCAN in our DFT code at 500 eV (PAW, Γ point, dipole correction) then relaxed it for up to 12 steps, towards 0.12 eV/Å. Atoms tagged 0 stayed where the potentials put them, and those tagged 2 moved as one body. The undoped stacks' and crystalline oxides' values were calculated beforehand in our DFT code, with the same PAW files. A threshold shift is the vacuum step of a blank, which is the same stack with a layer of HfO₂, less this stack's. The learned potential is poor for open 4f shells, so it melted Y in place of Ho, and only the DFT relaxation tells the two apart. There Ho is trivalent, with its 4f electrons held in the core, so their levels are left out of the gap.", "check_against_measurements": "This method missed its check: for six elements, differences between mean shifts were 0.32 V off, where 0.25 was allowed and predicting no change gives 0.44. That supports a large change's direction, and not its size. The other quantities are unchecked. No measured shift was compared for Ho.", "limits": "There is no silicon channel, gate metal or fixed charge, and the layer was put at the interface by hand. The potentials have no explicit long-range electrostatics. PET-MAD's energies favour large dipoles more than r²SCAN's do, so it probably exaggerates differences between layers. The slab's free faces can set its gap. The melt's height is fixed by an assumed volume for each oxide, which the added thickness mostly repeats.", "note": "This is one small glass. Its step scatters from glass to glass by 0.6 to 1.2 V, depending on the layer, so only the mean of many is a prediction. A state's shares are as our DFT code divides it among the atoms, and another division would give other shares.", "caution": "Some of these results are doubtful; see the notes after them.", "zero_of_the_shifts": "The blank only adds HfO₂ to HfO₂, which should shift nothing, yet its vacuum step lies 0.26 ± 0.05 V from that of the stack with no layer, for an unknown cause. So the zero of these shifts is unsure by about that much, and those from the blank were mostly more negative than the measured ones.", "threshold_shift_of_all_cells_V": {"mean": -0.288, "standard_error": 0.065, "cells": 128, "mean_from_the_stack_with_no_layer": -0.023}, "r2SCAN": {"vacuum_step_hafnia_less_silica_eV": -1.333, "slab_gap_eV": 4.387, "highest_filled_state_shares": {"O": 0.95, "Si": 0.01, "Hf": 0.01, "Ho": 0.03}, "lowest_empty_state_shares": {"O": 0.4, "Si": 0.0, "Hf": 0.6, "Ho": 0.0}, "threshold_shift_V": -0.129, "largest_force_left_eV_per_angstrom": 0.108, "dopants": {"Ho": {"effective_coordination_number": 5.36, "oxygen_bond_angstrom": 2.255, "share_of_its_oxygens_on_Si": 0.47, "share_of_its_oxygens_on_Hf": 0.6}}, "Si_O_Si_bridges": 41, "oxygens_on_one_Si": 14, "O_O_bonds": 0}, "structure_from_the_learned_potentials": {"cell_angstrom": [10.5, 10.5, 29.0], "elements": "O Si O O O O O O O O O O O Si Si Si O O Si Si O O O O Si Si O Si Si O Si O Si O O O O Si O Si Si O O O Si O O O O O Si O O O O O O O Si O Si O Si O O Si Si Si Si O O O Hf O O Hf Hf O O O O O O O O O O O O Hf O O O Hf O Hf O O O O O O Hf O Hf O O Hf Hf Hf O O Hf O O O Hf Hf O O O O Hf O Hf Hf O Hf O Hf O Hf O O Hf Hf O O O Hf O O O Hf O O O O O Ho Ho Ho O O Ho Ho Ho O Ho O Ho O O O", "tags": "01100111000100001100110111110001100100111000001010010110000111100011001111121122222111212221111211212221112211212222112211212122112221122211121211111111111111111111", "positions_angstrom": [[9.02, 7.674, 5.998], [8.685, 8.815, 12.162], [3.776, 6.225, 12.473], [6.569, 7.898, 8.608], [5.704, 0.952, 7.65], [3.822, 8.373, 15.904], [8.884, 7.661, 13.242], [2.549, 1.596, 9.847], [7.184, 9.766, 6.06], [5.627, 4.313, 5.432], [6.888, 3.154, 7.317], [3.365, 2.655, 12.221], [9.786, 10.264, 5.958], [10.114, 6.482, 6.336], [3.222, 9.884, 6.278], [6.782, 3.162, 5.688], [8.28, 8.33, 10.638], [0.163, 4.822, 15.296], [4.653, 4.762, 6.698], [9.652, 3.538, 5.973], [5.622, 6.199, 10.343], [1.118, 6.699, 10.524], [3.261, 10.345, 7.83], [5.83, 2.374, 9.726], [4.591, 6.988, 11.315], [2.076, 7.786, 9.705], [1.737, 9.4, 9.649], [0.949, 6.2, 15.73], [9.175, 4.836, 8.595], [6.327, 1.685, 5.198], [5.993, 0.391, 6.126], [0.207, 5.233, 12.521], [0.619, 0.144, 12.852], [0.166, 2.249, 5.831], [3.303, 5.57, 6.273], [1.981, 6.549, 14.535], [5.41, 5.811, 7.664], [2.508, 6.942, 6.69], [7.406, 9.716, 12.737], [6.443, 1.222, 10.727], [7.653, 9.02, 9.298], [2.224, 7.022, 8.283], [3.272, 8.268, 6.198], [9.987, 6.098, 7.928], [8.67, 9.215, 6.489], [1.891, 0.118, 5.657], [7.181, 0.028, 9.838], [4.352, 3.371, 7.534], [6.208, 2.768, 14.404], [10.084, 5.055, 5.526], [0.534, 0.724, 6.36], [9.868, 4.608, 10.027], [1.067, 7.062, 5.979], [1.703, 3.974, 10.925], [7.218, 2.064, 11.905], [8.748, 9.251, 8.11], [8.274, 3.358, 5.117], [9.363, 3.619, 7.556], [5.638, 2.512, 8.123], [5.314, 0.356, 11.544], [7.317, 3.102, 13.203], [7.302, 8.37, 16.089], [0.559, 5.197, 10.954], [4.597, 10.316, 5.558], [0.81, 0.624, 7.99], [6.348, 6.304, 8.864], [2.136, 2.385, 11.23], [5.793, 9.73, 12.629], [2.168, 0.381, 8.88], [7.698, 5.417, 8.859], [10.42, 7.447, 16.038], [3.536, 7.782, 10.395], [0.207, 7.498, 18.181], [0.643, 0.633, 19.475], [7.303, 9.099, 20.155], [1.992, 0.722, 23.451], [2.07, 9.757, 19.795], [6.825, 6.022, 19.25], [3.741, 7.121, 23.882], [3.741, 9.928, 23.823], [7.24, 9.93, 23.831], [7.243, 1.872, 23.881], [3.742, 4.679, 23.828], [5.612, 3.549, 17.713], [7.192, 3.646, 20.223], [3.686, 5.833, 19.173], [8.982, 4.726, 21.875], [7.532, 0.561, 16.133], [8.99, 7.447, 22.067], [8.991, 0.725, 23.453], [5.49, 9.974, 21.869], [3.59, 0.482, 19.494], [1.87, 3.241, 18.285], [5.388, 9.748, 19.695], [9.54, 9.219, 17.894], [1.992, 5.973, 23.455], [3.968, 4.138, 14.856], [5.126, 6.081, 16.795], [8.98, 9.974, 21.869], [10.004, 9.757, 12.053], [7.239, 4.681, 23.836], [5.49, 4.725, 21.874], [5.493, 0.724, 23.454], [1.756, 6.172, 17.176], [5.489, 4.653, 19.722], [3.761, 8.604, 20.303], [3.741, 1.869, 23.881], [0.242, 3.31, 22.355], [0.022, 2.338, 18.641], [2.025, 4.712, 19.686], [1.989, 4.721, 21.872], [10.091, 1.809, 16.727], [3.743, 8.559, 22.352], [1.992, 2.195, 22.063], [5.492, 7.446, 22.069], [1.989, 9.97, 21.868], [3.647, 7.314, 17.593], [8.855, 5.041, 19.633], [0.239, 9.929, 23.82], [0.242, 7.121, 23.881], [4.146, 1.184, 16.239], [8.897, 6.548, 18.166], [0.242, 8.558, 22.351], [0.205, 8.64, 20.193], [7.242, 3.315, 22.358], [9.125, 9.964, 19.721], [7.243, 7.123, 23.883], [3.742, 3.31, 22.355], [0.171, 3.566, 20.276], [5.638, 4.381, 15.792], [0.243, 1.87, 23.88], [8.99, 5.975, 23.458], [5.494, 2.197, 22.069], [8.71, 1.29, 19.205], [7.06, 6.832, 17.263], [5.493, 5.974, 23.459], [8.992, 2.198, 22.067], [0.24, 4.679, 23.826], [9.009, 3.749, 18.199], [10.462, 2.556, 14.958], [3.793, 3.466, 20.197], [1.992, 7.444, 22.065], [5.889, 0.689, 18.395], [7.241, 8.564, 22.355], [1.811, 2.674, 14.419], [1.974, 9.853, 13.241], [5.008, 10.092, 13.998], [0.406, 5.964, 19.562], [10.337, 0.588, 14.248], [9.073, 9.637, 15.761], [5.592, 9.941, 16.285], [2.409, 4.655, 13.364], [2.044, 8.547, 18.188], [7.192, 4.665, 12.856], [3.944, 1.838, 14.204], [8.863, 5.589, 13.866], [7.478, 2.063, 17.664], [8.818, 3.067, 13.913], [3.857, 2.091, 18.141], [7.417, 5.413, 15.811], [3.261, 8.229, 13.857], [5.351, 8.421, 18.121], [0.954, 1.479, 11.92], [5.238, 8.229, 12.243]]}, "structure_after_r2SCAN": {"cell_angstrom": [10.5, 10.5, 29.0], "elements": "O Si O O O O O O O O O O O Si Si Si O O Si Si O O O O Si Si O Si Si O Si O Si O O O O Si O Si Si O O O Si O O O O O Si O O O O O O O Si O Si O Si O O Si Si Si Si O O O Hf O O Hf Hf O O O O O O O O O O O O Hf O O O Hf O Hf O O O O O O Hf O Hf O O Hf Hf Hf O O Hf O O O Hf Hf O O O O Hf O Hf Hf O Hf O Hf O Hf O O Hf Hf O O O Hf O O O Hf O O O O O Ho Ho Ho O O Ho Ho Ho O Ho O Ho O O O", "tags": "01100111000100001100110111110001100100111000001010010110000111100011001111121122222111212221111211212221112211212222112211212122112221122211121211111111111111111111", "positions_angstrom": [[9.02, 7.674, 5.998], [8.792, 8.761, 12.063], [3.891, 6.204, 12.431], [6.569, 7.898, 8.608], [5.704, 0.952, 7.65], [3.957, 8.23, 15.747], [9.051, 7.676, 13.207], [2.649, 1.646, 9.712], [7.184, 9.766, 6.06], [5.627, 4.313, 5.432], [6.888, 3.154, 7.317], [3.495, 2.672, 12.037], [9.786, 10.264, 5.958], [10.114, 6.482, 6.336], [3.222, 9.884, 6.278], [6.782, 3.162, 5.688], [8.287, 8.24, 10.589], [0.379, 4.593, 15.117], [4.653, 4.762, 6.698], [9.652, 3.538, 5.973], [5.634, 6.114, 10.311], [1.14, 6.701, 10.508], [3.261, 10.345, 7.83], [5.86, 2.374, 9.715], [4.651, 6.969, 11.25], [2.098, 7.792, 9.701], [1.771, 9.413, 9.667], [1.133, 5.975, 15.556], [9.175, 4.836, 8.595], [6.327, 1.685, 5.198], [5.993, 0.391, 6.126], [0.307, 5.197, 12.48], [0.74, 0.017, 12.612], [0.166, 2.249, 5.831], [3.303, 5.57, 6.273], [2.172, 6.4, 14.405], [5.41, 5.811, 7.664], [2.508, 6.942, 6.69], [7.533, 9.682, 12.663], [6.537, 1.23, 10.673], [7.662, 8.988, 9.284], [2.224, 7.022, 8.283], [3.272, 8.268, 6.198], [9.987, 6.098, 7.928], [8.67, 9.215, 6.489], [1.891, 0.118, 5.657], [7.198, -0.012, 9.811], [4.352, 3.371, 7.534], [6.384, 2.657, 14.201], [10.084, 5.055, 5.526], [0.534, 0.724, 6.36], [9.886, 4.606, 10.016], [1.067, 7.062, 5.979], [1.748, 3.963, 10.839], [7.443, 2.067, 11.737], [8.748, 9.251, 8.11], [8.274, 3.358, 5.117], [9.363, 3.619, 7.556], [5.638, 2.512, 8.123], [5.43, 0.426, 11.583], [7.518, 3.069, 13.055], [7.407, 8.221, 15.812], [0.604, 5.187, 10.911], [4.597, 10.316, 5.558], [0.81, 0.624, 7.99], [6.348, 6.304, 8.864], [2.233, 2.386, 11.106], [5.921, 9.682, 12.535], [2.168, 0.381, 8.88], [7.698, 5.417, 8.859], [10.517, 7.147, 15.795], [3.568, 7.762, 10.366], [0.302, 7.272, 17.931], [0.726, 0.394, 19.192], [7.43, 8.869, 19.809], [2.121, 0.441, 23.094], [2.185, 9.556, 19.451], [6.929, 5.792, 18.995], [3.87, 6.84, 23.526], [3.87, 9.647, 23.467], [7.369, 9.649, 23.474], [7.372, 1.59, 23.525], [3.871, 4.398, 23.472], [5.726, 3.345, 17.425], [7.313, 3.371, 19.864], [3.819, 5.6, 18.917], [9.111, 4.444, 21.518], [7.642, 0.396, 15.85], [9.12, 7.165, 21.711], [9.12, 0.443, 23.097], [5.619, 9.692, 21.513], [3.708, 0.264, 19.165], [1.992, 2.994, 17.942], [5.523, 9.559, 19.385], [9.64, 9.006, 17.556], [2.121, 5.692, 23.099], [4.129, 3.981, 14.612], [5.226, 5.924, 16.572], [9.11, 9.693, 21.512], [10.097, 9.686, 11.786], [7.368, 4.4, 23.48], [5.62, 4.444, 21.517], [5.622, 0.442, 23.098], [1.911, 5.939, 17.01], [5.603, 4.406, 19.389], [3.888, 8.348, 19.903], [3.87, 1.588, 23.524], [0.371, 3.028, 21.999], [0.14, 2.092, 18.318], [2.133, 4.48, 19.327], [2.118, 4.44, 21.516], [10.255, 1.531, 16.428], [3.872, 8.278, 21.996], [2.121, 1.913, 21.707], [5.621, 7.165, 21.713], [2.118, 9.688, 21.511], [3.784, 7.172, 17.439], [8.952, 4.796, 19.308], [0.368, 9.647, 23.464], [0.372, 6.84, 23.524], [4.268, 1.024, 15.957], [8.977, 6.377, 17.936], [0.371, 8.277, 21.994], [0.323, 8.392, 19.849], [7.371, 3.033, 22.001], [9.245, 9.749, 19.374], [7.372, 6.841, 23.527], [3.871, 3.029, 21.998], [0.31, 3.307, 19.937], [5.784, 4.267, 15.563], [0.372, 1.588, 23.523], [9.119, 5.694, 23.102], [5.623, 1.915, 21.712], [8.817, 1.07, 18.867], [7.149, 6.731, 17.05], [5.622, 5.693, 23.102], [9.121, 1.917, 21.71], [0.37, 4.398, 23.47], [9.142, 3.531, 17.852], [10.65, 2.392, 14.727], [3.905, 3.208, 19.853], [2.121, 7.162, 21.709], [6.003, 0.508, 18.091], [7.37, 8.282, 21.998], [1.999, 2.503, 14.185], [2.066, 9.678, 12.98], [5.089, 9.952, 13.885], [0.496, 5.714, 19.277], [10.453, 0.438, 13.994], [9.151, 9.468, 15.447], [5.718, 9.789, 16.057], [2.552, 4.546, 13.216], [2.116, 8.369, 17.851], [7.379, 4.65, 12.789], [4.144, 1.751, 13.958], [9.033, 5.561, 13.831], [7.584, 1.884, 17.372], [9.005, 3.0, 13.753], [3.975, 1.892, 17.842], [7.551, 5.297, 15.635], [3.363, 8.134, 13.732], [5.558, 8.229, 17.841], [1.088, 1.395, 11.743], [5.389, 8.211, 12.064]]}, "notes_on_the_results": {"known_limit": "Where our DFT code holds a lanthanide's 4f shell in the core, it uses pslibrary's PAW files with an added f projector. That projector was set by agreement with VASP, so a repeat in VASP isn't wholly independent. "}, "run_times": ["melt and quench of 2 cells with the learned potential PET-MAD, 64 runs (164 atoms): 2,412 to 5,199 s each on 4 vCPUs (AMD EPYC, Intel Xeon).", "r²SCAN relaxation in our DFT code, 128 runs (164 atoms): 117 to 1,041 s each on 16 vCPUs (AMD EPYC, Intel Xeon).", "HSE06 single point in our DFT code, 4 runs (164 atoms): 493 to 879 s each on 16 vCPUs (AMD EPYC, Intel Xeon)."]}